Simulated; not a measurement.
{"formula": "BaLaGaO4", "space_group": "P2_12_12_1", "property": "vacancy", "of": {"defect": "O vacancy", "site": ["O", "4a", 0.1474, 0.7516, 0.4633], "charge": 0}, "method": {"name": "r²SCAN supercell, relaxed in a fixed cell", "program": "dft", "known_error": "In 25 pure metals the vacancy's energy was 0.3 eV from the measured one on average and up to 1.1 eV off, and O's in twelve oxides 0.8 eV and up to 1.9; no alloy or metallic compound was checked, and of magnetic compounds only two oxides, whose O vacancies were 0.3 and 0.9 eV too high."}, "notes": ["It is in a supercell of 112 atoms that repeats every 12.4 Å.", "In the compound the chemical potential of O is at most its element's, and wherever it is lower, the vacancy costs less by as much.", "Only the neutral defect was calculated, though in a crystal with a gap a charged one may cost less.", "An element's sites are numbered in the order in which the structure lists them.", "The remaining notes are on the crystal's structure and ground state.", "The gap in r²SCAN is typically 20 to 30% too narrow, by our tests."], "values": {"formation_energy_with_its_atom_put_in_its_element_eV": 4.74, "the_same_with_no_atom_moved_eV": 5.33, "element_as": "O₂ molecules", "change_of_net_moment_muB": 0.0}, "structure": {"cell": {"a": 5.913, "b": 7.264, "c": 10.011}, "sites": [["Ba", "4a", 0.0096, 0.0812, 0.4206], ["La", "4a", 0.0146, 0.2469, 0.7997], ["Ga", "4a", 0.0143, 0.5317, 0.4158], ["O", "4a", 0.0016, 0.4007, 0.5746], ["O", "4a", 0.1474, 0.7516, 0.4633], ["O", "4a", 0.2416, 0.4421, 0.3044], ["O", "4a", 0.2456, 0.9879, 0.1808]], "relaxed_in": "r²SCAN", "starting_structure": "a measured one from the Crystallography Open Database"}, "ground_state": {"method": "r²SCAN", "program": "dft", "energy_above_hull_meV_per_atom": 0, "magnetic_order": "none"}, "notes_on_the_results": {"notes": ["Of the sites that DFT relaxed, the cheapest is O2.", "Relaxing moves the nearest atom, Ga, by 0.29 Å inwards.", "The crystal's gap in r²SCAN is 4.73 eV, and the vacancy leaves 2.0 electrons in it, about 1.8 eV above the valence band.", "A learned potential (PET-OMat) gave DFT its first guesses. It also pushed the atoms around this vacancy to look for other minima, and the lowest that it reached in that way led DFT to the same energy as another starting structure. From the undistorted crystal, DFT reached the same energy. Also relaxed: O4, 0.18 eV higher (its largest move is Ga's 0.25 Å and its highest filled level lies about 1.7 eV above the valence band); O1, 0.20 eV higher (its largest move is Ga's 0.29 Å and its highest filled level lies about 1.8 eV above the valence band); O3, 0.27 eV higher (its largest move is Ga's 0.42 Å and its highest filled level lies about 1.8 eV above the valence band)."]}, "run_times": {"this_property": ["The learned potential PET-OMat, relaxations of a supercell with a vacancy (111 atoms, 4 defect positions): 75 s on 16 vCPUs (Intel Xeon).", "r²SCAN relaxation in a fixed cell, 8 runs (4 k-points): from 50 s (111 atoms, 6 steps) to 2.1 min (111 atoms, 11 steps) on 16 vCPUs, summing to 11 min.", "r²SCAN relaxation in a fixed cell (111 atoms, 4 k-points, 8 steps): 6 s on one H100 GPU.", "r²SCAN single point, 13 runs (111 atoms): from 33 s (4 k-points, spin-polarised) to 3.6 min (16 k-points) on 16 vCPUs, summing to 19 min.", "r²SCAN single point, 9 runs: from 20 s (28 atoms, 16 k-points) to 2.9 min (111 atoms, 4 k-points, spin-polarised) on 4 vCPUs (Intel Xeon), summing to 14 min.", "r²SCAN single point (111 atoms, 4 k-points, spin-polarised): 4 s on one H100 GPU.", "Together these used 9.2 vCPU-hours and 10 s of an H100.", "Its runs, timed or not, include those on the perfect crystal, but not any shared ones behind its element's energy."]}}